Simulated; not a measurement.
{"formula": "SrCaPd2Zn", "space_group": "Imm2", "property": "surface energy and work function", "of": {"face": "(0 1 1)", "terminations": ["Pd, with Sr at 0.24 Å beneath it as cut", "Zn, with Pd at 1.22 Å and Ca at 1.48 Å beneath it as cut"]}, "method": {"name": "r²SCAN on a slab", "program": "dft", "known_error": "In our r²SCAN tests, work functions were 0.2 eV too low on average and up to 0.7 (37 faces of 16 crystals), and five elements' mean surface energies within 21% of measurement; compounds' are untested."}, "notes": ["The surface stress is rough: in our test on one face of a metal, it went from 0.8 to 1.9 N/m with the mesh and the thickness.", "The cut breaks 12.9 Sr–Zn (3.40 to 3.49 Å), 8.6 Pd–Zn (2.60 Å), 8.6 Sr–Ca (3.73 Å), 4.3 Ca–Pd (3.12 Å), 4.3 Ca–Zn (3.39 Å), 4.3 Pd–Pd (2.91 Å) and 4.3 Sr–Pd (3.09 Å) bonds per nm², for the two new faces together.", "The slab's two sides differ, so its energy and stress are their means, and any pair of numbers is in the order of the terminations.", "The slab is bare and stoichiometric. A learned potential (PET-OMat) chose its cut and starting positions, from which r²SCAN relaxed it, with its middle held. A reconstruction may have been missed, and no other thickness was tried."], "values": {"mean_surface_energy_J_per_m2": 0.87, "work_function_eV": [2.78, 3.59], "mean_tensile_surface_stress_averaged_over_directions_N_per_m": 0.7, "outer_atoms_move_out_from_slab_middle_A": [{"Pd": -0.39}, {"Zn": -0.26}]}, "structure": {"cell": {"a": 4.316, "b": 5.781, "c": 9.06}, "sites": [["Sr", "2a", 0, 0, 0], ["Ca", "2a", 0, 0, 0.3932], ["Pd", "4d", 0, 0.2513, 0.6985], ["Zn", "2b", 0, 0.5, 0.1973]], "relaxed_in": "r²SCAN", "starting_structure": "a calculated one from the Open Quantum Materials Database", "slab": {"atoms": 15, "thickness_A": 14.6, "surface_cell": {"a": 4.32, "b": 5.79, "gamma": 68.1}}}, "ground_state": {"method": "r²SCAN", "program": "dft", "energy_above_hull_meV_per_atom": 8, "magnetic_order": "none"}, "notes_on_the_results": {"notes": ["Another cut of this face gives 0.8 J/m², as the mean of its two sides."]}, "run_times": {"this_property": ["The learned potential PET-OMat, first guess at the structure, which DFT may not use (5 atoms): 16 s on 4 vCPUs (Intel Xeon).", "The learned potential PET-OMat, screening and relaxations of candidate slabs, 3 runs (at most 112 atoms): from 29 s (1 face) to 97 s (13 faces) on 16 vCPUs, summing to 2.7 min.", "r²SCAN relaxation in a fixed cell, 5 runs (cell with vacuum, 4 steps): from 19 s (15 atoms, 63 k-points) to 87 s (15 atoms, 81 k-points) on 16 vCPUs, summing to 3.8 min.", "r²SCAN single point, 7 runs: from 21 s (15 atoms, 169 k-points, cell with vacuum) to 89 s (10 atoms, 1,020 k-points) on 16 vCPUs, summing to 7.2 min.", "r²SCAN single point, 2 runs (5 atoms): 76 s (1,700 k-points) and 2.5 min (1,950 k-points) on 4 vCPUs (Intel Xeon).", "Together these used 3.9 vCPU-hours.", "These runs were for 5 cuts of its faces together."]}}